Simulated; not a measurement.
{"formula": "Ba3HfF10", "space_group": "Cmcm", "property": "point defect", "of": {"defect": "interstitial F"}, "method": {"name": "HSE06 supercell at one k-point, with the atoms held where r²SCAN left them after a search in PBEsol, and corrected for its size", "program": "VASP 6.6.1, with our DFT code for the band gap and the permittivities, and pydefect 0.10.1 for the correction"}, "notes": ["Charges from +3 to −1 were calculated, in a supercell of 56 atoms whose images lie 10.6 Å apart. There, at one mean-value k-point, away from Γ, VASP relaxed 19 defect structures with PBEsol, and then, with r²SCAN, the best at each charge that the defect held. A relaxation stops, often at its first step in the second functional, once it is predicted to gain under 4 meV more in the first or 8 meV in the second, and that gain is counted. One that runs out of steps may have up to 50 meV left. The size correction (after Kumagai and Oba) uses a static permittivity of 8.1 to 13.9 by axis.", "VASP then ran HSE06 on four of the defect's structures and on the perfect cell, with the atoms held. Those are the states that were stable in r²SCAN or might become so, and the hybrid hasn't tested any other charge. The valence-band top is the perfect cell's highest level, moved by r²SCAN's step from its k-point to the true top, and the gap of 9.0 eV is HSE06's by our DFT code. These values leave out spin–orbit coupling, which hardly changes the ground state's gap.", "Only its likeliest places were calculated, so a lower one may have been missed.", "The remaining notes are on the crystal's structure and ground state.", "The gap of a halide in r²SCAN is typically 25 to 35% too narrow, by our tests."], "caution": "Some of these results are doubtful; see the notes after them.", "values": {"stable_charges": null, "transition_levels": null}, "structure": {"cell": {"a": 10.964, "b": 13.302, "c": 6.084}, "sites": [["Ba", "4c", 0, 0.1117, 0.25], ["Ba", "8g", 0.2133, 0.3884, 0.25], ["Hf", "4c", 0, 0.68, 0.25], ["F", "8e", 0.1387, 0, 0], ["F", "8f", 0, 0.3976, 0.0394], ["F", "8g", 0.1621, 0.5961, 0.25], ["F", "16h", 0.1165, 0.2315, 0.5412]], "relaxed_in": "r²SCAN", "starting_structure": "a guess, made by putting other elements into another crystal's structure, and relaxing or resizing it with learned potentials"}, "ground_state": {"method": "r²SCAN", "program": "our DFT code", "energy_above_hull_meV_per_atom": 4, "magnetic_order": "none"}, "notes_on_the_results": {"notes": ["Its levels in HSE06 aren't settled, since not every run finished soundly.", "Counting from the valence-band top, the study from r²SCAN's energies, in the same gap, has (+1/0) at 1.02 eV; (0/−1) at 1.65 eV.", "These further numbers aren't settled. By HSE06's own states, at +1, 0 and −1, (+1/0) lies 0.99 eV above the valence-band top, and (0/−1) lies 1.37 eV above the valence-band top."], "on_the_method": {"known_error": "This sort of defect wasn't checked systematically, but donors' levels deeper than 0.1 eV were 0.3 eV from measured ones on average, and anion vacancies' 0.5 eV."}}, "run_times": {"this_property": ["Our DFT code, r²SCAN single point (28 atoms, 24 k-points): 13 s on 4 vCPUs (AMD EPYC).", "Our DFT code, HSE06 single point with band energies (28 atoms, 3×3×3 k-mesh, bands at 1 k-point): 2.8 min on 16 vCPUs (AMD EPYC).", "Our DFT code, r²SCAN single point with band energies (28 atoms, 54 k-points, bands at 4 k-points): 26 s on 4 vCPUs (AMD EPYC).", "Our DFT code, r²SCAN DFPT Γ-point phonons, permittivity and Born charges with their ground state (28 atoms, 24 k-points, further k-points of its own for the field's response): 64 s on 16 vCPUs (AMD EPYC).", "pydefect, finite-size charge corrections, 22 runs: 2 to 4 s each on 4 vCPUs (AMD EPYC), summing to 53 s.", "Its runs, timed or not, include those on the perfect crystal, and the semilocal search for the defect's structures."]}}